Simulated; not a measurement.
{"formula": "BiNiB3O7", "space_group": "Aem2", "property": "band gap", "method": {"name": "HSE06, without phonons or spin–orbit coupling, but for the values that name the coupling", "program": "dft", "known_error": "In our tests on 44 magnetic insulators of 3d metals, HSE06 missed the measured gap, mostly an edge of absorption, by 0.7 eV on average, and was usually too wide."}, "notes": ["Whether the gap is direct is judged in the zone of the magnetic cell, which is twice as large as the crystal's primitive cell and folds its bands.", "Excitations within a partly filled d shell can absorb light far below this gap.", "That is with the moments along c, and is only an estimate, since a magnet's band edges may be other states in the two methods.", "The remaining notes are on the crystal's structure and ground state.", "r²SCAN+U can choose the wrong magnetic order, or give one to a crystal that really has none."], "caution": "The crystal's structure or ground state is in some doubt; see the notes after the results.", "values": {"band_gap_eV": 4.08, "gap_type": "indirect", "least_direct_gap_eV": 4.14, "band_gap_with_spin_orbit_eV": 3.69, "sizes_of_the_largest_moments_within_atomic_spheres_μB": {"Ni": 1.7}}, "structure": {"cell": {"a": 4.601, "b": 11.88, "c": 8.082}, "sites": [["Bi", "4c", 0.0448, 0.25, 0], ["Ni", "4a", 0, 0, 0.2003], ["B", "4b", 0.5, 0, 0.4455], ["B", "8d", 0.451, 0.1339, 0.6937], ["O", "4c", 0.3201, 0.25, 0.6858], ["O", "8d", 0.2417, 0.1389, 0.1899], ["O", "8d", 0.3114, 0.0729, 0.5497], ["O", "8d", 0.3224, 0.0767, 0.8427]], "relaxed_in": "r²SCAN+U (U = 2.4 eV on Ni)", "starting_structure": "a guess, made by putting other elements into another crystal's structure, and relaxing or resizing it with learned potentials"}, "ground_state": {"method": "r²SCAN+U", "program": "dft", "energy_above_hull_meV_per_atom": 0, "band_gap_eV": 3.09, "band_gap_with_spin_orbit_eV": 2.7, "magnetic_order": "antiferromagnetic"}, "notes_on_the_results": {"notes": ["The gap with spin–orbit coupling is HSE06's, less the 0.39 eV that the coupling takes from the gap in r²SCAN+U on this structure.", "The remaining notes are on the crystal's structure and ground state.", "The ground state's band edges weren't searched for again with spin–orbit coupling, so its gap with that may be too wide."]}, "run_times": {"this_property": ["HSE06 single point with band energies (48 atoms, 16 k-points, bands at 4 k-points, spin-polarised): 2.9 min on 16 vCPUs (AMD EPYC)."]}}